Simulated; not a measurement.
{"formula": "Ba4Ga2O7", "space_group": "P2_1/c", "property": "phonon spectrum", "method": {"name": "harmonic phonons by finite displacements in r²SCAN", "program": "The DFT code for the forces and phonopy 4.13 for the interpolation, with our own scripts for the force constants and sums", "known_error": "In our tests of r²SCAN on insulators without moments, the highest optical frequency at Γ, without any longitudinal shift, was typically 1.3% from the measured one (91 crystals) and the entropy at 298 K 1.2% (62), with nine in ten within about 6 and 4%, but one soft polar mode was 30% too low."}, "notes": ["The force constants are from frozen waves at 8 distinct wavevectors, on a superlattice that is at least 14 Å across.", "The LO–TO splitting is from Born charges and ε∞ found by perturbation theory with r²SCAN.", "The optical frequencies at Γ are without the shift of the longitudinal modes.", "The sums over the modes are given whether or not the crystal survives to each temperature, and leave out anharmonicity and thermal expansion.", "An instability between the calculated wavevectors could be missed, as could a weak one to a uniform strain.", "The Debye temperature is that of a Debye spectrum with the same mean frequency, and can lie far from the usual one, which rests on the sound waves.", "The dispersion's lines are in the reciprocal axes of the conventional cell, and run from Γ up to the wave that doubles the primitive cell. A point with * is interpolated, which is least sure for the lowest branches, and can make a real mode imaginary. At ζ = 0 the longitudinal modes have their shift for that direction. Only the lowest and the highest modes are listed, and … stands for the rest.", "Wavevectors q are in the reciprocal axes of the conventional cell.", "The remaining notes are on the crystal's structure and ground state.", "The gap in r²SCAN is typically 20 to 30% too narrow, by our tests."], "values": {"has_imaginary_modes": false, "highest_frequency_cm-1": 697, "optical_frequencies_at_gamma_cm-1": [16, 20, 20, 34, 38, 41, 41, 44, 45, 46, 51, 53, 54, 57, 57, 59, 62, 64, 64, 64, 66, 67, 67, 68, 71, 72, 73, 74, 75, 78, 80, 81, 81, 83, 84, 86, 86, 87, 87, 89, 90, 92, 93, 94, 94, 96, 97, 97, 98, 99, 99, 101, 101, 102, 105, 107, 108, 108, 109, 112, 113, 114, 114, 116, 118, 118, 121, 122, 123, 125, 126, 126, 127, 127, 134, 134, 135, 136, 136, 137, 139, 140, 141, 141, 143, 146, 148, 148, 149, 150, 151, 153, 155, 156, 159, 159, 159, 161, 161, 164, 164, 164, 165, 166, 169, 170, 170, 170, 175, 175, 178, 179, 179, 180, 182, 183, 185, 187, 190, 191, 193, 194, 194, 201, 203, 205, 206, 210, 216, 217, 219, 222, 224, 227, 237, 239, 241, 243, 243, 245, 246, 248, 250, 260, 261, 272, 273, 276, 276, 277, 278, 279, 282, 282, 287, 290, 293, 293, 296, 297, 298, 301, 305, 306, 307, 311, 311, 325, 325, 332, 334, 335, 337, 339, 342, 344, 347, 349, 352, 354, 358, 359, 362, 363, 376, 379, 381, 386, 387, 552, 552, 560, 563, 563, 565, 568, 570, 582, 583, 585, 588, 588, 593, 594, 600, 603, 611, 616, 618, 619, 624, 628, 635, 635, 636, 637, 649, 654, 664, 665, 671, 673, 674, 677, 685, 686, 686, 686, 689, 692, 696], "highest_longitudinal_frequency_at_gamma_cm-1": 697, "frequencies_at_zone_boundary_cm-1": {"q = (1/2, 0, 0)": [17, 18, 19, 21, 24, 24, 27, 36, 38, 40, 41, 43, 45, 48, 54, 54, 58, 58, 60, 61, 62, 63, 65, 65, 66, 67, 68, 70, 72, 73, 74, 74, 78, 80, 81, 83, 84, 84, 85, 86, 87, 88, 90, 93, 94, 94, 95, 95, 95, 96, 97, 98, 100, 101, 101, 102, 102, 104, 108, 108, 109, 110, 111, 114, 114, 115, 116, 117, 120, 122, 123, 124, 125, 126, 128, 130, 131, 132, 132, 135, 136, 137, 137, 138, 139, 140, 141, 143, 147, 148, 149, 150, 152, 152, 153, 155, 157, 157, 160, 161, 161, 161, 162, 162, 164, 166, 169, 171, 171, 172, 173, 176, 177, 178, 179, 182, 182, 182, 184, 185, 191, 191, 192, 193, 193, 199, 202, 203, 203, 208, 211, 215, 218, 219, 221, 224, 227, 237, 240, 241, 243, 243, 245, 245, 249, 252, 260, 269, 272, 273, 274, 276, 279, 279, 281, 283, 287, 288, 292, 293, 293, 296, 302, 302, 304, 306, 308, 308, 314, 321, 322, 331, 333, 334, 336, 342, 342, 346, 348, 348, 348, 354, 355, 360, 361, 368, 375, 379, 380, 383, 383, 388, 552, 552, 560, 563, 565, 566, 568, 570, 583, 586, 587, 588, 592, 593, 597, 599, 603, 610, 617, 620, 623, 630, 634, 635, 635, 638, 644, 655, 660, 664, 669, 671, 673, 674, 677, 685, 686, 686, 689, 692, 692, 697], "q = (0, 1/2, 0)": [20, 20, 27, 27, 34, 34, 39, 39, 42, 42, 48, 48, 53, 53, 53, 53, 55, 55, 57, 57, 60, 60, 63, 63, 69, 69, 73, 73, 75, 75, 77, 77, 80, 80, 81, 81, 83, 83, 85, 85, 86, 86, 89, 89, 91, 91, 93, 93, 94, 94, 98, 98, 100, 100, 104, 104, 105, 105, 107, 107, 108, 108, 110, 110, 113, 113, 115, 115, 118, 118, 119, 119, 125, 125, 128, 128, 130, 130, 133, 133, 136, 136, 137, 137, 139, 139, 143, 143, 144, 144, 148, 148, 152, 152, 155, 155, 158, 158, 160, 160, 162, 162, 166, 166, 167, 167, 170, 170, 171, 171, 175, 175, 178, 178, 179, 179, 186, 186, 189, 189, 192, 192, 194, 194, 199, 199, 201, 201, 209, 209, 214, 214, 218, 218, 226, 226, 232, 232, 237, 237, 241, 241, 244, 244, 248, 248, 265, 265, 273, 273, 275, 275, 276, 276, 281, 281, 287, 287, 291, 291, 295, 295, 300, 300, 303, 303, 308, 308, 313, 313, 328, 328, 331, 331, 337, 337, 340, 340, 345, 345, 349, 349, 363, 363, 366, 366, 379, 379, 382, 382, 396, 396, 552, 552, 560, 560, 565, 565, 569, 569, 583, 583, 587, 587, 591, 591, 603, 603, 605, 605, 620, 620, 622, 622, 628, 628, 637, 637, 656, 656, 664, 664, 673, 673, 679, 679, 682, 682, 686, 686, 688, 688, 694, 694], "q = (1/2, 1/2, 0)": [21, 21, 28, 28, 35, 35, 37, 37, 41, 41, 42, 42, 51, 51, 54, 54, 56, 56, 59, 59, 63, 63, 64, 64, 70, 70, 71, 71, 76, 76, 78, 78, 80, 80, 80, 80, 83, 83, 86, 86, 86, 86, 89, 89, 91, 91, 92, 92, 94, 94, 98, 98, 100, 100, 103, 103, 104, 104, 105, 105, 109, 109, 110, 110, 112, 112, 114, 114, 119, 119, 120, 120, 124, 124, 127, 127, 129, 129, 132, 132, 135, 135, 139, 139, 139, 139, 142, 142, 145, 145, 151, 151, 153, 153, 154, 154, 159, 159, 160, 160, 162, 162, 165, 165, 167, 167, 170, 170, 172, 172, 174, 174, 178, 178, 183, 183, 186, 186, 188, 188, 191, 191, 191, 191, 197, 197, 201, 201, 209, 209, 215, 215, 219, 219, 224, 224, 233, 233, 237, 237, 242, 242, 243, 243, 247, 247, 267, 267, 273, 273, 274, 274, 278, 278, 280, 280, 287, 287, 289, 289, 295, 295, 299, 299, 305, 305, 307, 307, 313, 313, 325, 325, 330, 330, 341, 341, 343, 343, 346, 346, 350, 350, 356, 356, 369, 369, 376, 376, 387, 387, 394, 394, 552, 552, 560, 560, 565, 565, 569, 569, 582, 582, 586, 586, 592, 592, 602, 602, 604, 604, 620, 620, 624, 624, 628, 628, 637, 637, 657, 657, 664, 664, 673, 673, 677, 677, 683, 683, 686, 686, 688, 688, 695, 695], "q = (0, 0, 1/2)": [23, 23, 34, 34, 45, 45, 48, 48, 49, 49, 53, 53, 54, 54, 58, 58, 62, 62, 63, 63, 67, 67, 68, 68, 73, 73, 73, 73, 76, 76, 78, 78, 80, 80, 82, 82, 85, 85, 89, 89, 90, 90, 92, 92, 95, 95, 96, 96, 97, 97, 99, 99, 102, 102, 104, 104, 105, 105, 111, 111, 113, 113, 115, 115, 117, 117, 119, 119, 119, 119, 122, 122, 124, 124, 127, 127, 133, 133, 137, 137, 139, 139, 140, 140, 141, 141, 146, 146, 150, 150, 150, 150, 151, 151, 152, 152, 153, 153, 156, 156, 160, 160, 162, 162, 164, 164, 167, 167, 170, 170, 173, 173, 177, 177, 179, 179, 182, 182, 185, 185, 191, 191, 198, 198, 199, 199, 200, 200, 207, 207, 213, 213, 219, 219, 223, 223, 233, 233, 239, 239, 241, 241, 248, 248, 252, 252, 268, 268, 270, 270, 274, 274, 278, 278, 282, 282, 283, 283, 289, 289, 291, 291, 295, 295, 298, 298, 300, 300, 303, 303, 312, 312, 318, 318, 337, 337, 338, 338, 344, 344, 369, 369, 374, 374, 379, 379, 380, 380, 382, 382, 386, 386, 563, 563, 567, 567, 573, 573, 575, 575, 587, 587, 590, 590, 595, 595, 599, 599, 608, 608, 614, 614, 626, 626, 629, 629, 637, 637, 640, 640, 643, 643, 664, 664, 668, 668, 674, 674, 687, 687, 690, 690, 696, 696], "q = (1/2, 0, 1/2)": [24, 24, 33, 33, 47, 47, 48, 48, 49, 49, 52, 52, 52, 52, 56, 56, 61, 61, 66, 66, 68, 68, 69, 69, 72, 72, 73, 73, 78, 78, 79, 79, 81, 81, 84, 84, 84, 84, 87, 87, 90, 90, 91, 91, 93, 93, 95, 95, 99, 99, 102, 102, 103, 103, 104, 104, 105, 105, 109, 109, 111, 111, 115, 115, 117, 117, 118, 118, 120, 120, 123, 123, 124, 124, 130, 130, 133, 133, 136, 136, 138, 138, 143, 143, 143, 143, 147, 147, 147, 147, 149, 149, 150, 150, 152, 152, 154, 154, 156, 156, 160, 160, 162, 162, 165, 165, 167, 167, 168, 168, 175, 175, 177, 177, 181, 181, 181, 181, 184, 184, 191, 191, 196, 196, 200, 200, 203, 203, 205, 205, 215, 215, 217, 217, 223, 223, 234, 234, 241, 241, 243, 243, 246, 246, 252, 252, 265, 265, 273, 273, 275, 275, 276, 276, 281, 281, 283, 283, 290, 290, 292, 292, 294, 294, 297, 297, 300, 300, 304, 304, 313, 313, 318, 318, 336, 336, 339, 339, 343, 343, 369, 369, 375, 375, 377, 377, 382, 382, 382, 382, 386, 386, 564, 564, 567, 567, 573, 573, 577, 577, 586, 586, 591, 591, 594, 594, 598, 598, 610, 610, 617, 617, 621, 621, 631, 631, 634, 634, 641, 641, 647, 647, 665, 665, 667, 667, 674, 674, 688, 688, 690, 690, 696, 696], "q = (0, 1/2, 1/2)": [25, 25, 38, 38, 44, 44, 48, 48, 54, 54, 55, 55, 58, 58, 60, 60, 63, 63, 66, 66, 68, 68, 69, 69, 72, 72, 73, 73, 76, 76, 76, 76, 79, 79, 82, 82, 85, 85, 86, 86, 89, 89, 93, 93, 94, 94, 96, 96, 100, 100, 100, 100, 103, 103, 104, 104, 105, 105, 108, 108, 112, 112, 114, 114, 118, 118, 121, 121, 122, 122, 124, 124, 126, 126, 130, 130, 130, 130, 134, 134, 137, 137, 140, 140, 141, 141, 143, 143, 147, 147, 148, 148, 152, 152, 153, 153, 155, 155, 156, 156, 160, 160, 161, 161, 164, 164, 166, 166, 172, 172, 173, 173, 176, 176, 176, 176, 182, 182, 182, 182, 190, 190, 198, 198, 199, 199, 203, 203, 204, 204, 212, 212, 219, 219, 223, 223, 233, 233, 242, 242, 243, 243, 249, 249, 252, 252, 266, 266, 268, 268, 273, 273, 277, 277, 280, 280, 284, 284, 287, 287, 295, 295, 296, 296, 299, 299, 302, 302, 304, 304, 314, 314, 316, 316, 332, 332, 337, 337, 338, 338, 372, 372, 374, 374, 376, 376, 379, 379, 386, 386, 389, 389, 565, 565, 565, 565, 569, 569, 577, 577, 585, 585, 592, 592, 594, 594, 604, 604, 605, 605, 615, 615, 621, 621, 630, 630, 636, 636, 640, 640, 646, 646, 665, 665, 670, 670, 676, 676, 688, 688, 688, 688, 696, 696], "q = (1/2, 1/2, 1/2)": [27, 27, 38, 38, 44, 44, 48, 48, 53, 53, 55, 55, 59, 59, 61, 61, 62, 62, 63, 63, 67, 67, 68, 68, 72, 72, 73, 73, 76, 76, 79, 79, 80, 80, 83, 83, 83, 83, 87, 87, 87, 87, 93, 93, 95, 95, 97, 97, 99, 99, 101, 101, 102, 102, 104, 104, 106, 106, 108, 108, 113, 113, 114, 114, 118, 118, 119, 119, 120, 120, 126, 126, 127, 127, 128, 128, 130, 130, 135, 135, 136, 136, 138, 138, 143, 143, 143, 143, 146, 146, 150, 150, 152, 152, 153, 153, 156, 156, 158, 158, 158, 158, 161, 161, 163, 163, 167, 167, 171, 171, 175, 175, 175, 175, 179, 179, 181, 181, 185, 185, 186, 186, 197, 197, 201, 201, 203, 203, 205, 205, 215, 215, 216, 216, 222, 222, 236, 236, 242, 242, 243, 243, 248, 248, 250, 250, 265, 265, 271, 271, 274, 274, 276, 276, 281, 281, 281, 281, 291, 291, 292, 292, 296, 296, 299, 299, 303, 303, 304, 304, 312, 312, 317, 317, 334, 334, 335, 335, 338, 338, 370, 370, 373, 373, 379, 379, 382, 382, 382, 382, 389, 389, 564, 564, 567, 567, 569, 569, 577, 577, 585, 585, 592, 592, 594, 594, 604, 604, 606, 606, 613, 613, 622, 622, 626, 626, 637, 637, 644, 644, 645, 645, 666, 666, 668, 668, 676, 676, 688, 688, 688, 688, 696, 696]}, "dispersion_cm-1": {"(ζ, 0, 0)": {"ζ = 0": [0, 0, 0, 16, 20, 20, 34, 38, 41, 41, 44, 46, 48, 51, 53, 54, 57, "…", 686, 689, 692, 693, 697], "ζ = 1/4*": [11, 12, 16, 16, 20, 24, 31, 35, 39, 42, 44, 45, 48, 50, 52, "…", 686, 689, 692, 693, 697], "ζ = 1/2": [17, 18, 19, 21, 24, 24, 27, 36, 38, 40, 41, 43, 45, 48, 54, "…", 686, 686, 689, 692, 693, 697]}, "(0, ζ, 0)": {"ζ = 0": [0, 0, 0, 20, 20, 20, 34, 39, 41, 41, 45, 45, 46, 52, 53, 54, 57, "…", 686, 686, 689, 694, 696], "ζ = 1/4*": [14, 15, 20, 22, 25, 33, 38, 40, 42, 42, 45, 47, 48, 50, 52, "…", 686, 687, 688, 694, 695], "ζ = 1/2": [20, 20, 27, 27, 34, 34, 39, 39, 42, 42, 48, 48, 53, 53, 53, 53, 55, 55, 57, 57, 60, 60, 63, 63, 69, 69, 73, 73, 75, 75, "…", 679, 679, 682, 682, 686, 686, 688, 688, 695, 695]}, "(0, 0, ζ)": {"ζ = 0": [0, 0, 0, 16, 20, 20, 35, 38, 41, 41, 44, 45, 46, 51, 53, 54, 57, "…", 686, 686, 689, 693, 697], "ζ = 1/4*": [18, 18, 26, 27, 30, 40, 42, 43, 43, 46, 47, 49, 50, 53, 56, "…", 687, 687, 691, 694, 696], "ζ = 1/2": [23, 23, 34, 34, 45, 45, 48, 48, 49, 49, 53, 53, 54, 54, 58, 58, 62, 62, 63, 63, 67, 67, 68, 68, 73, 73, 73, 73, 76, 76, "…", 668, 668, 674, 674, 687, 687, 690, 690, 696, 696]}}, "density_of_states": {"bin_width_cm-1": 40, "percent_of_modes": [3, 12, 15, 13, 11, 6, 6, 7, 4, 5, 0, 0, 0, 0, 6, 5, 4, 3]}, "mean_frequency_cm-1": 256, "mean_frequency_by_element_cm-1": {"Ba": 98, "Ga": 249, "O": 349}, "debye_temperature_of_the_mean_frequency_K": 491, "widest_gap_cm-1": 151, "branch_groups": [{"branches": 146, "range_cm-1": [0, 254], "kinetic_energy_percent": {"Ba": 49, "O": 35, "Ga": 16}}, {"branches": 46, "range_cm-1": [260, 401], "kinetic_energy_percent": {"O": 81, "Ga": 17}}, {"branches": 42, "range_cm-1": [552, 697], "kinetic_energy_percent": {"O": 89, "Ga": 11}}], "zero_point_energy_meV_per_atom": 47.6, "vibrational_free_energy_meV_per_atom": {"50 K": 47, "100 K": 43, "200 K": 27, "298 K": 1, "600 K": -118, "1000 K": -333}, "vibrational_entropy_J_per_K_mol_atoms": {"50 K": 3.8, "100 K": 10.4, "200 K": 21.3, "298 K": 29.3, "600 K": 45.1, "1000 K": 57.5}, "isochoric_heat_capacity_J_per_K_mol_atoms": {"50 K": 6.5, "100 K": 12.7, "200 K": 18.6, "298 K": 21.2, "600 K": 23.8, "1000 K": 24.5}, "isochoric_specific_heat_at_298_K_J_per_g_K": 0.344, "mean_on_site_force_constant_N_per_m": {"Ba": 98, "Ga": 361, "O": 151}, "rms_displacement_along_one_axis_at_298_K_Å": {"Ba": 0.113, "Ga": 0.083, "O": 0.127}, "rms_displacement_along_one_axis_at_0_K_Å": {"Ba": 0.04, "Ga": 0.038, "O": 0.068}, "rms_displacement_by_axis_at_298_K_Å": {"Ba": {"a": 0.12, "b": 0.104, "c": 0.118}, "Ga": {"a": 0.082, "b": 0.078, "c": 0.088}, "O": {"a": 0.13, "b": 0.119, "c": 0.13}}}, "structure": {"cell": {"a": 17.72, "b": 10.683, "c": 7.293, "beta": 98.77}, "sites": [["Ba", "4e", 0.0773, 0.0841, 0.6754], ["Ba", "4e", 0.0964, 0.7144, 0.5066], ["Ba", "4e", 0.2452, 0.2142, 0.9566], ["Ba", "4e", 0.2503, 0.5452, 0.7945], ["Ba", "4e", 0.4043, 0.7365, 0.5486], ["Ba", "4e", 0.4194, 0.1044, 0.6696], ["Ga", "4e", 0.0661, 0.0737, 0.2036], ["Ga", "4e", 0.2652, 0.5599, 0.299], ["Ga", "4e", 0.4106, 0.071, 0.187], ["O", "2a", 0, 0, 0], ["O", "4e", 0.0064, 0.6559, 0.1816], ["O", "4e", 0.1001, 0.5682, 0.8381], ["O", "4e", 0.1418, 0.1848, 0.1793], ["O", "4e", 0.1827, 0.5344, 0.4186], ["O", "4e", 0.2609, 0.0613, 0.6176], ["O", "4e", 0.2842, 0.7196, 0.2319], ["O", "4e", 0.3445, 0.1773, 0.2837], ["O", "4e", 0.3524, 0.0023, 0.9682], ["O", "4e", 0.4254, 0.5638, 0.8481], ["O", "4e", 0.4946, 0.1603, 0.1497]], "relaxed_in": "r²SCAN", "starting_structure": "a measured one from the Crystallography Open Database"}, "ground_state": {"method": "r²SCAN", "program": "dft", "energy_above_hull_meV_per_atom": 0, "magnetic_order": "none"}, "notes_on_the_results": {"notes": ["The zone's boundary is listed only where a wave doubles the cell. The softest mode there has 86% of its kinetic energy on Ba. Ba moves furthest."]}, "run_times": {"this_property": ["r²SCAN single point, 539 runs: from 32 s (78 atoms, 16 k-points) to 3.6 min (156 atoms, 2×2×2 k-mesh) on 16 vCPUs, summing to 14 h.", "r²SCAN DFPT permittivity and Born charges with their ground state (78 atoms, 12 k-points, further k-points of its own for the field's response): 2.6 min on 16 vCPUs (Intel Xeon).", "phonopy, phonon spectrum and thermal properties from given force constants (78 atoms): 31 s on 4 vCPUs (AMD EPYC).", "phonopy, phonon density of states from given force constants (78 atoms): 8 s on 4 vCPUs (AMD EPYC).", "phonopy, phonon dispersion from given force constants (78 atoms): 5 s on 4 vCPUs (AMD EPYC).", "Together these used 220 vCPU-hours."]}}